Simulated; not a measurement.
{"material": "TiN(001) on TiO₂(001) (anatase structure)", "family": "metal films on oxides and halides", "design": {"metal": "TiN(001)", "substrate": "anatase(001)"}, "interface": "TiN(001) on TiO₂(001) (anatase structure)", "metal_structure": "rock salt", "model": "A clean film on a clean face, at 0 K. It is strained to a common cell with at least six of its atoms to a layer, and never to a smaller one or a multiple of that, even where the two lattices match, so it usually meets the face at many different sites. The work of adhesion is the work to part them, or twice the metal's surface energy if that is less. The contact angle follows from it by the Young–Dupré equation.", "method": "r²SCAN+rVV10 with PAW at 450 eV, in the DFT code. The learned potential PET-MAD searched for the face's reconstruction and the film's placing, and DFT relaxed the lowest that it found, with the ceramic's lower half held and the film's outer layers rigid. There is no dipole correction. Each material's crystal and surface energy, and an insulator's band edges, were calculated once beforehand, and aren't among this design's timed runs.", "check_against_measurements": {"summary": "The work of adhesion was compared with published wetting, mostly read at second hand (Harding 1970, Ogino 1973, Li 1992, Gladkikh 2015, and others). Nearly all is of liquid drops, whose works were divided by 0.78, the median ratio of the liquids' measured tensions to the calculated surface energies. On 46 pairs, changes were 0.73 J/m² off, against 0.84 for predicting none, but changes of substrate alone were no better than predicting none, and Fe, Co and Ni on silica came out about 1 J/m² too low. So the least change is supported only for a change of metal. A single contact angle, fitted to all pairs, does better, at 0.60. Pairs that reacted in the laboratory were left out, though some are allowed here, such as Ti on MgO. The angle was not scored, and the height and the barrier are unchecked. Three pairs that were found later, on Y₂O₃ and BaTiO₃, were missed by 0.4 to 0.6 J/m², and leave those figures nearly as they are. Only 16 of the listed crystals were compared, so the rest are unchecked, as are films of Sb, Bi and compounds.", "properties": {"work of adhesion": {"bar": "missed, with an error in a change of 0.73 J/m² where at most 0.45 was allowed, and 73% of signs right where 80% were needed", "least_change_taken_as_resolved": "0.8 J/m²"}}, "failed": {"a work of adhesion's change between two substrates": "an error in a change of 0.68 J/m², against a bar of 0.45 and 0.60 for predicting no change"}}, "warnings": ["A barrier below about 1 eV may be no barrier at all, since r²SCAN's Fermi level stops near its own conduction edge, which lies up to 0.8 eV below HSE06's.", "There is no Hubbard U, and no spin unless the metal is a magnet, so electrons that pass to the oxide's cations are poorly described.", "The film is perfectly ordered, and none of its elements is let gather at a face. Its contact angle is only formal."], "work_of_adhesion_J_per_m2": 1.45, "work_to_part_J_per_m2": 1.45, "work_to_part_before_sides_relax_J_per_m2": 2.74, "work_to_part_by_PET_MAD_J_per_m2": 1.03, "given_back_as_sides_relax_J_per_m2": {"film": 0.4, "ceramic": 0.89}, "contact_angle_degrees": 101, "metal_surface_energy_J_per_m2": 1.78, "ceramic_surface_energy_mean_of_both_faces_J_per_m2": 1.35, "first_layer_above_highest_ceramic_atom_angstrom": 1.86, "first_layer_to_nearest_ceramic_atom": {"N–O": {"least_angstrom": 2.43, "mean_angstrom": 2.7, "film_atoms": 8, "film_atoms_near_the_least": 4, "near_means_within_angstrom": 0.35}, "N–Ti": {"least_angstrom": 2.34, "mean_angstrom": 3.1, "film_atoms": 8, "film_atoms_near_the_least": 2, "near_means_within_angstrom": 0.35}, "Ti–O": {"least_angstrom": 1.9, "mean_angstrom": 2.33, "film_atoms": 8, "film_atoms_near_the_least": 6, "near_means_within_angstrom": 0.35}, "Ti–Ti": {"least_angstrom": 2.9, "mean_angstrom": 3.15, "film_atoms": 8, "film_atoms_near_the_least": 4, "near_means_within_angstrom": 0.35}}, "in_the_top_angstrom_of_a_cell_of_the_bare_face": "2 O and 1 Ti", "area_angstrom2": 71.3, "film_principal_strains": [-0.0009, -0.0009], "angle_as_laid_between_film_shortest_in_plane_bond_and_face_shortest_repeat_degrees": 26.6, "k_mesh": [3, 3, 1], "electron_barrier_with_HSE06_edges_eV": 0.01, "ceramic_HSE06_gap_on_its_mesh_eV": 3.67, "barrier_range_over_the_middle_atoms_eV": 0.8, "barrier_definition": "The bulk's HSE06 conduction edge, lined up on the electrostatic potential at the slab's middle atoms, less the slab's r²SCAN+rVV10 Fermi level. The range is the span of those atoms' line-ups. That span is between single sites of a thin, relaxed slab, and isn't the mean's error. In 173 test designs the innermost atoms alone moved the mean by at most about 0.25 eV.", "bulk_HSE06_and_r2SCAN_edges_seconds_on_16_CPUs": 140, "structure_relaxed_by_PET_MAD": {"cell_angstrom": [[3.776, 7.551, 0.0], [-7.551, 3.776, 0.0], [0.0, 0.0, 27.79]], "elements": ["O", "O", "O", "O", "O", "Ti", "Ti", "Ti", "Ti", "Ti", "O", "O", "O", "O", "O", "O", "O", "O", "O", "O", "Ti", "Ti", "Ti", "Ti", "Ti", "O", "O", "O", "O", "O", "O", "O", "O", "O", "O", "Ti", "Ti", "Ti", "Ti", "Ti", "O", "O", "O", "O", "O", "O", "O", "O", "O", "O", "Ti", "Ti", "Ti", "Ti", "Ti", "O", "O", "O", "O", "O", "Ti", "Ti", "Ti", "Ti", "Ti", "Ti", "Ti", "Ti", "N", "N", "N", "N", "N", "N", "N", "N", "Ti", "Ti", "Ti", "Ti", "Ti", "Ti", "Ti", "Ti", "N", "N", "N", "N", "N", "N", "N", "N", "Ti", "Ti", "Ti", "Ti", "Ti", "Ti", "Ti", "Ti", "N", "N", "N", "N", "N", "N", "N", "N", "Ti", "Ti", "Ti", "Ti", "Ti", "Ti", "Ti", "Ti", "N", "N", "N", "N", "N", "N", "N", "N"], "positions_angstrom": [[-3.775, 5.462, 5.5], [-3.775, 9.238, 5.5], [0.001, 1.686, 5.5], [0.001, 5.462, 5.5], [0.001, 9.238, 5.5], [-3.775, 3.813, 6.056], [-3.775, 7.588, 6.056], [0.001, 0.037, 6.056], [0.001, 3.813, 6.056], [0.001, 7.588, 6.056], [-1.887, 3.582, 6.418], [-1.887, 7.357, 6.418], [-5.663, 3.582, 6.418], [-5.663, 7.357, 6.418], [1.888, 7.357, 6.418], [-3.775, 3.867, 7.98], [-3.775, 7.643, 7.98], [0.0, 0.092, 7.98], [0.0, 3.867, 7.98], [0.0, 7.643, 7.98], [-1.887, 3.743, 8.373], [-1.887, 7.518, 8.373], [-5.662, 3.743, 8.373], [-5.662, 7.518, 8.373], [1.889, 7.518, 8.373], [-1.888, 5.664, 8.784], [-1.888, 9.439, 8.784], [-5.664, 5.664, 8.784], [1.888, 5.664, 8.784], [-1.888, 1.888, 8.784], [-1.954, 3.765, 10.391], [-1.918, 7.549, 10.353], [-5.508, 3.825, 10.417], [1.901, 3.774, 10.4], [1.706, 7.499, 10.364], [-1.946, 5.672, 10.69], [-1.875, 9.467, 10.724], [-5.53, 5.682, 10.832], [1.755, 5.652, 10.815], [-1.907, 1.871, 10.718], [-3.612, 5.822, 11.534], [-3.863, 9.662, 11.084], [0.091, 1.866, 11.153], [-0.275, 5.602, 11.526], [-3.776, 1.821, 11.055], [-2.039, 5.738, 13.788], [-1.924, 9.258, 12.592], [-5.626, 5.796, 12.9], [1.864, 5.418, 12.739], [-1.87, 1.496, 12.586], [-3.813, 6.315, 13.501], [-3.842, 9.672, 12.958], [0.006, 1.801, 13.032], [-0.162, 5.36, 13.481], [-3.767, 1.268, 12.952], [-3.78, 2.551, 14.077], [-3.619, 8.111, 13.924], [-3.766, 11.363, 13.794], [-0.426, 3.421, 13.788], [0.301, 7.168, 13.875], [2.724, 10.619, 15.913], [3.643, 7.738, 15.912], [-1.118, 12.444, 16.078], [-0.144, 9.723, 15.956], [0.777, 6.923, 15.908], [5.527, 11.541, 16.052], [-3.008, 8.657, 15.969], [1.724, 13.402, 15.912], [4.587, 9.632, 15.915], [-2.046, 10.585, 15.971], [0.824, 11.562, 16.029], [1.765, 8.748, 15.927], [2.667, 5.889, 15.921], [-0.18, 14.297, 15.917], [-1.136, 7.808, 15.991], [3.667, 12.554, 15.829], [3.627, 12.52, 18.015], [4.548, 9.65, 18.055], [-0.142, 14.363, 18.05], [0.826, 11.549, 18.087], [1.755, 8.722, 18.048], [2.668, 5.902, 18.047], [-2.064, 10.576, 18.081], [-1.105, 7.779, 18.068], [2.7, 10.614, 18.019], [3.624, 7.768, 18.03], [-1.096, 12.477, 18.067], [-0.144, 9.666, 18.056], [0.79, 6.85, 18.024], [5.511, 11.546, 18.047], [-3.0, 8.705, 18.042], [1.745, 13.438, 18.04], [2.683, 10.606, 20.177], [3.627, 7.774, 20.177], [-1.092, 12.493, 20.177], [-0.148, 9.662, 20.177], [0.795, 6.83, 20.177], [5.515, 11.549, 20.177], [-2.98, 8.718, 20.177], [1.739, 13.437, 20.177], [4.571, 9.662, 20.178], [-2.036, 10.606, 20.178], [0.795, 11.549, 20.178], [1.739, 8.718, 20.178], [2.683, 5.886, 20.178], [-0.148, 14.381, 20.178], [-1.092, 7.774, 20.178], [3.627, 12.493, 20.178], [3.627, 12.493, 22.29], [4.571, 9.662, 22.29], [-0.148, 14.381, 22.29], [0.795, 11.549, 22.29], [1.739, 8.718, 22.29], [2.683, 5.886, 22.29], [-2.036, 10.605, 22.29], [-1.092, 7.774, 22.29], [2.683, 10.606, 22.29], [3.627, 7.774, 22.29], [-1.092, 12.493, 22.29], [-0.148, 9.662, 22.29], [0.795, 6.83, 22.29], [5.515, 11.549, 22.29], [-2.98, 8.718, 22.29], [1.739, 13.437, 22.29]]}, "structure_relaxed_by_DFT": {"cell_angstrom": [[3.776, 7.551, 0.0], [-7.551, 3.776, 0.0], [0.0, 0.0, 27.79]], "elements": ["O", "O", "O", "O", "O", "Ti", "Ti", "Ti", "Ti", "Ti", "O", "O", "O", "O", "O", "O", "O", "O", "O", "O", "Ti", "Ti", "Ti", "Ti", "Ti", "O", "O", "O", "O", "O", "O", "O", "O", "O", "O", "Ti", "Ti", "Ti", "Ti", "Ti", "O", "O", "O", "O", "O", "O", "O", "O", "O", "O", "Ti", "Ti", "Ti", "Ti", "Ti", "O", "O", "O", "O", "O", "Ti", "Ti", "Ti", "Ti", "Ti", "Ti", "Ti", "Ti", "N", "N", "N", "N", "N", "N", "N", "N", "Ti", "Ti", "Ti", "Ti", "Ti", "Ti", "Ti", "Ti", "N", "N", "N", "N", "N", "N", "N", "N", "Ti", "Ti", "Ti", "Ti", "Ti", "Ti", "Ti", "Ti", "N", "N", "N", "N", "N", "N", "N", "N", "Ti", "Ti", "Ti", "Ti", "Ti", "Ti", "Ti", "Ti", "N", "N", "N", "N", "N", "N", "N", "N"], "positions_angstrom": [[-3.775, 5.462, 5.5], [-3.775, 9.238, 5.5], [0.001, 1.686, 5.5], [0.001, 5.462, 5.5], [0.001, 9.238, 5.5], [-3.775, 3.813, 6.056], [-3.775, 7.588, 6.056], [0.001, 0.037, 6.056], [0.001, 3.813, 6.056], [0.001, 7.588, 6.056], [-1.887, 3.582, 6.418], [-1.887, 7.357, 6.418], [-5.663, 3.582, 6.418], [-5.663, 7.357, 6.418], [1.888, 7.357, 6.418], [-3.775, 3.867, 7.98], [-3.775, 7.643, 7.98], [0.0, 0.092, 7.98], [0.0, 3.867, 7.98], [0.0, 7.643, 7.98], [-1.887, 3.743, 8.373], [-1.887, 7.518, 8.373], [-5.662, 3.743, 8.373], [-5.662, 7.518, 8.373], [1.889, 7.518, 8.373], [-1.888, 5.664, 8.784], [-1.888, 9.439, 8.784], [-5.664, 5.664, 8.784], [1.888, 5.664, 8.784], [-1.888, 1.888, 8.784], [-1.945, 3.761, 10.377], [-1.928, 7.544, 10.341], [-5.511, 3.817, 10.398], [1.907, 3.77, 10.389], [1.732, 7.5, 10.351], [-1.957, 5.678, 10.705], [-1.873, 9.486, 10.724], [-5.514, 5.699, 10.856], [1.752, 5.659, 10.827], [-1.901, 1.877, 10.726], [-3.624, 5.798, 11.55], [-3.86, 9.634, 11.077], [0.099, 1.851, 11.164], [-0.279, 5.605, 11.519], [-3.773, 1.805, 11.055], [-2.038, 5.765, 13.77], [-1.916, 9.262, 12.597], [-5.642, 5.816, 12.911], [1.872, 5.438, 12.734], [-1.875, 1.497, 12.595], [-3.828, 6.311, 13.587], [-3.821, 9.675, 12.949], [-0.003, 1.801, 13.034], [-0.15, 5.355, 13.499], [-3.766, 1.274, 12.945], [-3.785, 2.576, 14.061], [-3.641, 8.161, 13.942], [-3.759, 11.369, 13.803], [-0.437, 3.419, 13.786], [0.298, 7.179, 13.869], [2.722, 10.601, 15.871], [3.645, 7.732, 15.863], [-1.131, 12.446, 16.004], [-0.146, 9.734, 15.91], [0.783, 6.942, 15.868], [5.527, 11.562, 15.996], [-2.989, 8.655, 15.92], [1.734, 13.386, 15.821], [4.588, 9.634, 15.907], [-2.049, 10.582, 15.967], [0.836, 11.563, 16.029], [1.764, 8.748, 15.92], [2.664, 5.896, 15.941], [-0.183, 14.297, 15.897], [-1.133, 7.809, 15.997], [3.679, 12.563, 15.813], [3.624, 12.527, 17.96], [4.543, 9.657, 18.027], [-0.126, 14.374, 17.992], [0.832, 11.548, 18.061], [1.757, 8.725, 18.018], [2.676, 5.915, 18.026], [-2.062, 10.576, 18.053], [-1.091, 7.779, 18.048], [2.701, 10.62, 17.984], [3.627, 7.775, 18.001], [-1.09, 12.49, 18.011], [-0.143, 9.672, 18.022], [0.794, 6.85, 17.993], [5.515, 11.554, 17.992], [-2.993, 8.709, 18.004], [1.744, 13.441, 17.998], [2.684, 10.611, 20.139], [3.628, 7.779, 20.139], [-1.092, 12.499, 20.139], [-0.148, 9.667, 20.139], [0.796, 6.835, 20.139], [5.516, 11.555, 20.139], [-2.98, 8.723, 20.139], [1.74, 13.443, 20.139], [4.572, 9.667, 20.139], [-2.036, 10.611, 20.139], [0.796, 11.555, 20.139], [1.74, 8.723, 20.139], [2.684, 5.892, 20.139], [-0.148, 14.387, 20.139], [-1.092, 7.779, 20.139], [3.628, 12.499, 20.139], [3.628, 12.499, 22.252], [4.572, 9.667, 22.252], [-0.148, 14.387, 22.252], [0.796, 11.555, 22.252], [1.74, 8.723, 22.252], [2.684, 5.892, 22.252], [-2.036, 10.611, 22.252], [-1.092, 7.779, 22.252], [2.684, 10.611, 22.252], [3.628, 7.779, 22.252], [-1.092, 12.499, 22.252], [-0.148, 9.667, 22.252], [0.796, 6.835, 22.252], [5.516, 11.555, 22.252], [-2.98, 8.723, 22.252], [1.74, 13.443, 22.252]]}, "run_times": ["search of a film's placings with PET-MAD (124 atoms): 164 s on 16 vCPUs (AMD EPYC).", "r²SCAN+rVV10 relaxation of a slab, 5 runs (60 to 124 atoms): 23 to 489 s each on 16 vCPUs (AMD EPYC, Intel Xeon).", "r²SCAN+rVV10 levels of a slab (124 atoms): 46 s on 16 vCPUs (AMD EPYC)."]}